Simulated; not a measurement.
{"formula": "Ba3V2S8", "space_group": "R-3m", "property": "electric field gradients and quadrupole couplings", "method": {"name": "r²SCAN+rVV10", "program": "dft", "known_error": "In our tests on 74 crystals, 83 quadrupole couplings of various elements lay typically 10% from the measured ones, and within 25% four times in five, though small ones can be far off."}, "notes": ["The gradients are for atoms at rest. Vzz is the tensor's principal value of largest size. A coupling is the size of eQVzz/h, for the isotope's tabulated quadrupole moment Q (Stone, IAEA, INDC(NDS)-0833, 2021). A site's number counts its element's sites in the structure's order.", "The remaining notes are on the crystal's structure and ground state.", "The gap in r²SCAN+rVV10 is typically 20 to 30% too narrow, by our tests."], "structure": {"cell": {"a": 6.659, "c": 26.192}, "sites": [["Ba", "3a", 0, 0, 0], ["Ba", "6c", 0, 0, 0.2096], ["V", "6c", 0, 0, 0.4077], ["S", "6c", 0, 0, 0.3265], ["S", "18h", 0.1613, 0.8387, 0.1043]], "relaxed_in": "r²SCAN+rVV10", "starting_structure": "a calculated one from the Open Quantum Materials Database"}, "values": {"sites": {"Ba1": {"Vzz_1e21_V_per_m2": -11.1, "asymmetry": 0.0, "isotope": "137Ba", "quadrupole_coupling_size_MHz": 63.5, "highest_NQR_line_MHz": 31.7}, "Ba2": {"Vzz_1e21_V_per_m2": -2.09, "asymmetry": 0.0, "isotope": "137Ba", "quadrupole_coupling_size_MHz": 11.9, "highest_NQR_line_MHz": 5.97}, "V": {"Vzz_1e21_V_per_m2": -1.77, "asymmetry": 0.0, "Vzz_axis": "along c (towards a neighbouring S)", "isotope": "51V", "quadrupole_coupling_size_MHz": 2.22, "highest_NQR_line_MHz": 0.477}, "S1": {"Vzz_1e21_V_per_m2": 0.072, "asymmetry": 0.0, "isotope": "33S", "quadrupole_coupling_size_MHz": 0.121, "highest_NQR_line_MHz": 0.06}, "S2": {"Vzz_1e21_V_per_m2": -1.8, "asymmetry": 0.11, "isotope": "33S", "quadrupole_coupling_size_MHz": 3.02, "highest_NQR_line_MHz": 1.51}}}, "ground_state": {"method": "r²SCAN+rVV10", "program": "dft", "energy_above_hull_meV_per_atom": 0, "magnetic_order": "none"}, "notes_on_the_results": {"notes": ["By Löwdin's projections, V's d orbitals hold 3.71 electrons, and dxy + dx²−y² − (dxz + dyz)/2 − dz² is −0.05, with z along the axis of Vzz. These counts move charge from anions to cations, so they compare only between sites with like neighbours, and to about 0.03 electron. A positive imbalance makes Vzz more positive, but uneven p orbitals, which aren't counted, often outweigh it."]}, "run_times": {"this_property": ["r²SCAN+rVV10 single point with electric field gradients (13 atoms, 196 k-points): 23 s on 4 vCPUs (AMD EPYC).", "r²SCAN+rVV10 single point (13 atoms, 196 k-points): 28 s on 4 vCPUs (AMD EPYC).", "Together these used 3.4 vCPU-minutes."]}}